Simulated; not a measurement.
{"formula": "CuGaZrS3", "space_group": "Cmcm", "property": "Bader charges", "method": {"name": "r²SCAN, with Bader's analysis of the density", "program": "our DFT code", "known_error": "In our tests on over 100 crystals, our DFT code's and VASP's mean charges of an element differed by 0.01 e in the median, and by about 0.3 e at most, in perchlorates, where our DFT code's match a calculation with all the electrons."}, "notes": ["A Bader charge is not an oxidation state: in a salt it's usually smaller, and in an alloy it also counts how the atoms share the space.", "Our own script averages the atoms' charges, and gives any maximum of the density on a bond between two like atoms of a non-metal or metalloid to those atoms.", "The remaining notes are on the crystal's structure and ground state.", "r²SCAN puts Cu's and Ag's filled d levels too high, so such a compound's gap is typically 0.6 to 1.1 eV too narrow, and can close."], "structure": {"cell": {"a": 3.7, "b": 13.214, "c": 9.759}, "sites": [["Cu", "4c", 0, 0.4624, 0.25], ["Ga", "4c", 0, 0.7372, 0.25], ["Zr", "4a", 0, 0, 0], ["S", "4c", 0, 0.0709, 0.25], ["S", "8f", 0, 0.3694, 0.0548]], "relaxed_in": "r²SCAN", "starting_structure": "a calculated one from the Alexandria database"}, "values": {"mean_charges_e": {"Cu": 0.44, "Ga": 0.71, "Zr": 2.13, "S": -1.1}, "mean_basin_volumes_Å3": {"Cu": 12.2, "Ga": 20.6, "Zr": 12.4, "S": 24.7}}, "ground_state": {"method": "r²SCAN", "program": "our DFT code", "energy_above_hull_meV_per_atom": 135, "magnetic_order": "none"}, "run_times": {"this_property": ["Our DFT code, r²SCAN single point with Bader charges (12 atoms, 160 k-points): 23 s on 4 vCPUs (AMD EPYC)."]}}